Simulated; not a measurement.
{"formula": "Sr2Au4Sn3Bi", "space_group": "P-4m2", "property": "relaxed structure and formation energy", "method": {"name": "r²SCAN", "program": "dft", "known_error": "On alloys and other crystals with few anions or none in our tests, it missed measured formation enthalpies by 0.05 eV per atom and volumes by 1.5% on average. Its competing phases and elements may have used any of our builds. Put on one zero, their energies agreed within 0.13 meV per atom in nine of ten, but about one magnetic run in fifty ended in another state."}, "notes": ["A learned potential took the relaxation's first steps, and DFT finished it. No distortion of lower symmetry was looked for, except any that an order of spins or orbitals brings, so the crystal may be unstable against one.", "The values with spin–orbit coupling rest on a further run, with no atom moved. All the others leave it out.", "The hull is built from a list of measured and predicted phases of these elements, in the same method. Most of those were relaxed by a learned potential and then loosely by DFT, which in a few left the potential's cell as it was.", "In our tests the cohesive energies of 22 transition metals missed by 0.4 eV per atom on average, and a compound carries its elements' errors in proportion.", "Without spin–orbit coupling, which lowers free atoms of Tl, Pb, Bi and Po, the cohesive energy is too high.", "The states at the Fermi level are averaged over about 0.1 eV.", "A label such as Au1 counts that element's sites, in the structure's order.", "The formation energy is relative to fcc Sr (ferromagnetic in r²SCAN, unlike the real metal; the moments lower that metal by about 8 meV per Sr atom), fcc Au, grey Sn and rhombohedral Bi.", "Our list of phases has no other structure of this formula, so none was compared.", "r²SCAN puts grey tin, the reference for Sn, about 0.1 eV per atom too far below white tin, the metal (against the real difference in Mehl et al., arXiv:2010.07168). So a metal's formation energy can be about 0.1 eV too high for each Sn atom, as our fit to measured intermetallics also finds, with a wide scatter. That changes its energy above the hull only where elemental Sn is a competing phase."], "values": {"formation_energy_eV_per_atom": -0.559, "energy_above_hull_meV_per_atom": 14, "cohesive_energy_eV_per_atom": 3.49, "band_gap_eV": 0.0, "states_at_fermi_level_per_eV_per_atom": 0.38, "unenhanced_sommerfeld_coefficient_mJ_per_K2_per_mol_of_atoms": 0.91, "density_g_per_cm3": 9.78, "volume_Å3_per_atom": 25.96, "magnetic_order": "none", "formation_energy_with_spin_orbit_eV_per_atom": -0.558, "band_gap_with_spin_orbit_eV": 0.0, "states_at_fermi_level_with_spin_orbit_per_eV_per_atom": 0.38, "dimensions_of_bonding": 3, "is_polar": false, "nearest_neighbours_Å": {"Au–Sn": 2.65, "Au–Bi": 2.9, "Sr–Au": 3.59}, "neighbours": {"Sr": "8 Au (4 at 3.59 and 4 at 3.64 Å), 6 Sn (4 at 3.60 and 2 at 3.86 Å) and 2 Bi at 3.86 Å [1 more Sn at 4.09 Å]", "Au1 and Au2": "4 Sn at 2.77 Å, 4 Au at 3.37 Å and 4 Sr at 3.59 Å", "Au3": "3 Sn (1 at 2.65 and 2 at 2.90 Å), 2 Bi at 2.90 Å and 4 Sr at 3.64 Å", "Sn1": "4 Au at 2.90 Å, 4 Bi at 3.37 Å and 4 Sr at 3.86 Å [distorted cuboctahedron]", "Sn2": "5 Au (1 at 2.65 and 4 at 2.77 Å) and 4 Sr at 3.60 Å [1 more Sr at 4.09 Å]", "Bi": "4 Au at 2.90 Å, 4 Sn at 3.37 Å and 4 Sr at 3.86 Å [distorted cuboctahedron]"}, "lowest_mixture_of_other_formulas": [{"formula": "SrAu2Sn2", "space_group": "P4/nmm", "share_of_atoms": 0.5, "formation_energy_eV_per_atom": -0.585, "structure_is_from": "the Materials Project"}, {"formula": "SrAu3Sn2", "space_group": "C2/m", "share_of_atoms": 0.3, "formation_energy_eV_per_atom": -0.511, "structure_is_by_analogy": true}, {"formula": "SrAuBi", "space_group": "P6_3/mmc", "share_of_atoms": 0.15, "formation_energy_eV_per_atom": -0.846}, {"formula": "Bi", "share_of_atoms": 0.05}], "energy_above_that_mixture_meV_per_atom": 14}, "structure": {"cell": {"a": 4.764, "c": 11.439}, "sites": [["Sr", "2g", 0, 0.5, 0.2344], ["Au", "1a", 0, 0, 0], ["Au", "1b", 0.5, 0.5, 0], ["Au", "2g", 0, 0.5, 0.6451], ["Sn", "1c", 0.5, 0.5, 0.5], ["Sn", "2g", 0, 0.5, 0.8768], ["Bi", "1d", 0, 0, 0.5]], "relaxed_in": "r²SCAN", "before_relaxation": {"source": "a calculated one from the Alexandria database", "space_group": "P-4m2", "cell": {"a": 4.809, "c": 11.568}, "sites": [["Sr", "2g", 0, 0.5, 0.2319], ["Au", "1a", 0, 0, 0], ["Au", "1b", 0.5, 0.5, 0], ["Au", "2g", 0, 0.5, 0.646], ["Sn", "1c", 0.5, 0.5, 0.5], ["Sn", "2g", 0, 0.5, 0.8774], ["Bi", "1d", 0, 0, 0.5]]}}, "notes_on_the_results": {"notes": ["No lower state came from starting with parallel spins."]}, "run_times": {"relaxation_and_ground_state": ["The learned potential PET-MAD, first guess at the structure, which DFT may not use (10 atoms): 13 s on 4 vCPUs (AMD EPYC).", "r²SCAN single point, 5 runs (10 atoms): from 13 s (128 k-points, light settings) to 28 s (384 k-points) on 4 vCPUs (AMD EPYC), summing to 99 s.", "r²SCAN relaxation, 2 runs (10 atoms, 4 steps): 13 s (144 k-points) and 19 s (384 k-points) on 16 vCPUs (AMD EPYC).", "r²SCAN single point with band energies (10 atoms, 192 k-points, bands at 101 k-points): 14 s on 16 vCPUs (AMD EPYC).", "r²SCAN single point with density of states (10 atoms, 72 k-points, 576-point k-mesh for the density of states): 30 s on 4 vCPUs (AMD EPYC).", "r²SCAN+SOC single point with density of states (10 atoms, 72 k-points, 576-point k-mesh for the density of states): 41 s on 16 vCPUs (AMD EPYC).", "Together these used 33 vCPU-minutes."]}}